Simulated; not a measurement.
{"subject": "Diffusion of one V adatom on θ-TaN(0001), with a full layer of NH in the places of the next N", "series": ["Adatoms on θ-TaN(0001), with a full layer of NH in the places of the next N, in which the adatom changes"], "substrate": "The cell has Ta₄₈H₁₂N₄₈ and one adatom, in 10.15 × 10.15 Å at 120°, and is 26.4 Å high. The slab was cut from the bulk crystal, with 7 atomic layers, and Ta outermost on both sides before its top was covered. The lowest 3 are held at the bulk's places. Its lattice constants are r²SCAN+rVV10's. θ-TaN has the structure of WC, and isn't the usual hexagonal phase, ε. Barrier films are mostly cubic or amorphous. The full, ordered layer is an idealised ending. The clean slab was relaxed in each semilocal method, also from one random shake, which found nothing lower by over 0.02 eV.", "method": {"rev-vdW-DF2": "Plane-wave PAW in the DFT code, with a cutoff of 510 eV (the middle of a smooth one), 3 × 3 k-points centred on Γ, Gaussian smearing of 0.15 eV extrapolated to zero, and a dipole correction. Spin is collinear, with a free moment. Each site and saddle is converged to 0.03 eV/Å on DFT's own forces, and each saddle's DFT curvature along its path is negative or nearly zero, unless a doubt says otherwise. Forces had an SCF tolerance of 1e-6 eV an atom, which is looser than the default. Each energy had the default, and the program's search for lower electronic states. In a magnetic slab that search keeps the order of the slab's moments.", "r²SCAN+rVV10": "Converged in the same way in the same cell, with a cutoff of 510 eV. Its points began at rev-vdW-DF2's, and it had no search of its own for other sites or paths.", "RPBE": "Converged in the same way in the same cell, with a cutoff of 510 eV. Its points began at rev-vdW-DF2's, and it had no search of its own for other sites or paths.", "search": "The learned potential PET-OMat-S v1.0.0, corrected to this case's 16 rev-vdW-DF2 points, proposed the structures. From 6 unlike places it found 3 sites and traced 10 paths between sites. Exchange with the surface's atoms isn't covered. Every energy here is DFT's, but which sites a saddle joins, and the stability of each point in other directions, rest on that corrected potential. Two uncorrected potentials also relaxed starts on and between the surface's caps, and gave no new low site.", "left_out": "The energies have no zero-point or thermal part, and no spin–orbit coupling. The cell is neutral, and the surface has no defects but those named."}, "known_errors": ["Against 87 measured barriers on flat faces, mostly of metals, r²SCAN+rVV10's median error is 26% (0.08 eV), more often too high than too low, which misses our mark of 20%. Between cases that share an adatom or a substrate and differ by over 0.1 eV, it has the right order in 169 of 186 pairs, with a mean error of 47% of the mean difference. The measurements have errors too, and those of different laboratories sometimes differ severalfold. Only 9 of them aren't on metals (Ge(001), Si(001), TiO2(110), graphene), and there the median error is 31% (0.09 eV), or 26% in PBEsol.", "Against 26 measured adsorption energies of metal atoms, nearly all on metals, r²SCAN+rVV10's median error is 26% (0.53 eV; always guessing the measured median gives 15%), and it binds too strongly in 21. That misses our mark of 10%.", "A harder search from other starts, begun on another potential, was made for 19 random cases of this sort (4 slower ones, on the less symmetric faces above all, had not ended, and may do worse). It changed 1 of 18 barriers by over 0.03 eV (+0.12 eV), and 3 more had a value in only one of the searches. Rearranged structures are only met by chance, and it met one over 0.1 eV below the usual search's lowest in 4 of those cases. In one its lowest site was 0.1 eV (3%) lower.", "Thicker or wider slabs of this sort weren't tried with an adatom."], "meanings": "An adsorption energy is from the clean slab and the free atom, and is negative where the atom binds. A barrier for hopping is the highest saddle on the lowest route that was found from the adatom's lowest site to a copy of it, less that site's energy. A structure counts as rearranged, and not as a site, if an atom of the slab has left its place, or if the adatom lies over 2 Å below where it would touch the slab from above (by covalent radii). Hydrogen isn't counted in that height, and at a site the hydrogens may have turned, and one may have left its atom, by up to 4.2 Å.", "doubts": ["Some of these results are doubtful; see the notes after them."], "energies_eV": {"barrier for hopping, in the easiest direction": {"rev-vdW-DF2": 1.731, "r²SCAN+rVV10": 1.454, "RPBE": 1.524}, "adsorption energy at the search's lowest site, which is only metastable": {"rev-vdW-DF2": -4.461, "r²SCAN+rVV10": -4.222, "RPBE": -3.585}, "adsorption energy in a structure with a surface bond to H opened": {"rev-vdW-DF2": -5.778, "r²SCAN+rVV10": -5.275, "RPBE": -4.987}}, "agreement_between_methods": ["The barrier for hopping spans 0.277 eV among these 3 methods, or 18% of their mean size.", "The adsorption energy spans 0.876 eV among these 3 methods, or 21% of their mean size.", "The adsorption energy in a structure with a surface bond to H opened spans 0.791 eV among these 3 methods, or 15% of their mean size.", "They agree on the sign of each energy that more than one of them gives."], "rates_per_second": {"about": "At 25, 100, 250 and 400 °C, for crossing one copy of that saddle from the site that its barrier counts from, by transition-state theory with no tunnelling or recrossing. Every method takes rev-vdW-DF2's prefactors, which treat the adatom alone, on a held slab, as a quantum harmonic oscillator. The prefactors haven't been checked against measurements, and an error of 0.1 eV in a barrier changes a rate 49-fold at 25 °C and 5.6-fold at 400 °C.", "hopping, in the easiest direction": {"prefactor": "1.3e13, 1.3e13, 1.2e13, 1.2e13 (from vibrations of 8.6, 8.7 and 8.7 THz at the site, and 7.4 and 7.5 THz across the saddle)", "rev-vdW-DF2": "7.4e-17, 5.4e-11, 2.6e-4, 1.3e0", "r²SCAN+rVV10": "3.5e-12, 2.9e-7, 1.2e-1, 1.6e2", "RPBE": "2.3e-13, 3.3e-8, 2.6e-2, 4.7e1", "fastest_over_slowest": "4.8e4, 5.5e3, 4.7e2, 1.2e2"}}, "routes_in_rev-vdW-DF2": {"barrier for hopping, in the easiest direction": "Routes of this height span the whole plane. On the corrected potential one of them has 3 moves, of 1.7, 0.1 and 1.7 Å, and advances by (2.5, 1.5) Å. A move of under 0.3 Å is the surface's own rearrangement, such as a dimer's flip."}, "sites_and_saddles_in_rev-vdW-DF2": {"lowest site": {"nearest_neighbours_A": "3 N at 1.89, 3 H at 2.44, 3 Ta at 2.79", "height_over_the_clean_slab's_outermost_atom_A": -0.05, "most_displaced_atom_of_the_slab": "H, by 0.76 Å", "adatom's_Bader_charge_e": 1.15, "adatom's_Hirshfeld_moment_muB": 1.56, "cell's_moment_muB": 1.49, "change_in_the_work_function_eV": -0.19, "atoms_around_the_adatom_A": "V 0.00 0.00 0.00; N -0.85 1.48 -0.81; N 1.70 0.00 -0.81; N -0.85 -1.48 -0.82; H 2.44 -0.01 -0.08; H -1.22 2.11 -0.08; H -1.22 -2.11 -0.08; Ta 0.86 1.49 -2.19; Ta -1.72 0.00 -2.19; Ta 0.86 -1.49 -2.19; H 1.71 2.96 0.07; H 1.71 -2.96 0.07; H -3.42 0.00 0.07; N 1.70 2.95 -0.95; N 1.70 -2.95 -0.95; N -3.41 0.00 -0.95; N 1.69 0.00 -3.67; N -0.84 1.46 -3.67; N -0.84 -1.46 -3.67; Ta -1.70 2.94 -2.22; Ta 3.40 0.00 -2.22; Ta -1.70 -2.94 -2.22"}, "saddle of the hop": {"energy_over_the_lowest_site_eV": 1.731, "nearest_neighbours_A": "2 N at 1.95, 2 H at 2.37, 1 H at 2.48, 1 N at 2.60, 1 Ta at 2.74", "height_over_the_clean_slab's_outermost_atom_A": 0.4, "most_displaced_atom_of_the_slab": "H, by 0.90 Å, with its neighbours 1 N at 1.05, 1 Ta at 2.16 Å", "adatom's_Bader_charge_e": 0.92, "adatom's_Hirshfeld_moment_muB": 2.88, "cell's_moment_muB": 2.86, "change_in_the_work_function_eV": 0.02, "adatom's_rough_share_of_the_motion_along_the_path": 0.82, "atoms_around_the_adatom_A": "V 0.00 0.00 0.00; N 1.08 1.01 -1.28; N -1.41 -0.43 -1.28; H -1.96 -1.12 -0.71; H 1.95 1.14 -0.71; H 1.23 -2.12 -0.36; N 1.10 -1.91 -1.36; Ta 0.28 -0.48 -2.68; H -1.47 2.54 -0.38; N -1.43 2.48 -1.40; Ta 0.27 2.46 -2.65; Ta -2.26 1.00 -2.65; H 3.71 -0.49 -0.39; H -1.43 -3.46 -0.39; N 3.66 -0.47 -1.42; N -1.43 -3.40 -1.42; Ta 2.82 0.99 -2.68; Ta -2.27 -1.95 -2.68; H 1.10 3.93 -0.40; H -3.96 1.01 -0.39"}, "other site 1": {"energy_over_the_lowest_site_eV": 1.487, "nearest_neighbours_A": "1 N at 1.99, 1 N at 2.00, 1 N at 2.01, 1 H at 2.40, 1 H at 2.44, 1 H at 2.46, 1 Ta at 2.62", "height_over_the_clean_slab's_outermost_atom_A": 0.31, "most_displaced_atom_of_the_slab": "H, by 0.85 Å", "adatom's_Bader_charge_e": 1.09, "adatom's_Hirshfeld_moment_muB": 2.55, "cell's_moment_muB": 2.56, "change_in_the_work_function_eV": -0.12, "atoms_around_the_adatom_A": "V 0.00 0.00 0.00; N 0.83 1.37 -1.17; N 0.83 -1.41 -1.15; N -1.67 0.04 -1.13; H 0.66 2.23 -0.59; H 0.64 -2.27 -0.59; H -2.32 -0.56 -0.58; Ta -0.06 -0.04 -2.62; H 3.37 -0.02 -0.30; H -1.77 2.94 -0.30; H -1.77 -3.04 -0.30; N 3.37 -0.02 -1.32; N -1.74 2.92 -1.32; N -1.74 -2.96 -1.31; Ta 2.49 1.43 -2.56; Ta 2.49 -1.48 -2.56; Ta -0.06 2.90 -2.58; Ta -2.57 1.44 -2.55; Ta -0.06 -2.95 -2.58; Ta -2.58 -1.50 -2.58"}, "other site 2": {"energy_over_the_lowest_site_eV": 1.505, "nearest_neighbours_A": "2 N at 2.01, 1 N at 2.03, 1 H at 2.33, 2 H at 2.45, 1 Ta at 2.61", "height_over_the_clean_slab's_outermost_atom_A": 0.31, "most_displaced_atom_of_the_slab": "H, by 0.84 Å", "adatom's_Bader_charge_e": 1.07, "adatom's_Hirshfeld_moment_muB": 2.62, "cell's_moment_muB": 2.67, "change_in_the_work_function_eV": -0.14, "atoms_around_the_adatom_A": "V 0.00 0.00 0.00; N 0.81 1.45 -1.13; N 0.81 -1.45 -1.13; N -1.63 0.00 -1.20; H -2.30 0.02 -0.40; H 1.65 -1.72 -0.57; H 1.65 1.72 -0.57; Ta 0.07 0.00 -2.61; H -1.66 -2.96 -0.30; H -1.66 2.96 -0.30; H 3.52 0.00 -0.29; N -1.66 -2.95 -1.32; N -1.66 2.95 -1.32; N 3.43 0.00 -1.31; Ta -2.48 -1.47 -2.57; Ta -2.48 1.47 -2.57; Ta 0.04 -2.93 -2.55; Ta 0.04 2.93 -2.55; Ta 2.59 -1.45 -2.57; Ta 2.59 1.45 -2.57"}, "structure with a surface bond to H opened": {"found": "Apart from the search, by a relaxation that began with the atom inside such a bond. Here one N–H bond has gone from 1.02 to 3.03 Å, with that H 1.73 Å from the adatom. Any other method relaxed this structure.", "nearest_neighbours_A": "1 H at 1.73, 1 N at 1.77, 2 N at 1.91, 2 H at 2.43, 2 Ta at 2.74, 1 Ta at 2.86", "height_over_the_clean_slab's_outermost_atom_A": -0.09, "most_displaced_atom_of_the_slab": "H, by 2.26 Å, with its neighbours 1 V at 1.73 Å", "adatom's_Hirshfeld_moment_muB": 0.0, "atoms_around_the_adatom_A": "V 0.00 0.00 0.00; H -0.03 0.00 1.73; N 1.54 0.00 -0.87; N -0.98 1.44 -0.79; N -0.98 -1.44 -0.79; H -1.30 2.05 -0.02; H -1.30 -2.05 -0.02; Ta 0.69 1.50 -2.19; Ta 0.69 -1.50 -2.19; Ta -1.88 0.00 -2.15; H 1.54 -2.92 0.09; H 1.54 2.92 0.09; N 1.54 2.94 -0.93; N 1.53 -2.94 -0.93; H -3.57 0.00 0.11; N -3.56 0.00 -0.91; Ta 3.20 0.00 -2.16; N 1.51 0.00 -3.66; N -1.01 1.46 -3.65; N -1.01 -1.46 -3.65; Ta -1.86 2.94 -2.18; Ta -1.86 -2.94 -2.18"}}, "clean_surface": {"work_function_eV": {"rev-vdW-DF2": 3.18, "r²SCAN+rVV10": 2.89, "RPBE": 2.87}, "top_layer's_d_band_centre_from_the_Fermi_level_eV": {"rev-vdW-DF2": {"Ta": 2.07}}, "largest_Hirshfeld_moment_of_an_atom_muB": {"rev-vdW-DF2": 0.0, "r²SCAN+rVV10": 0.32, "RPBE": 0.0}}, "free_atom": {"moment_muB": {"rev-vdW-DF2": 5.0, "r²SCAN+rVV10": 5.0, "RPBE": 5.0}, "has_fractional_occupations_in": ["rev-vdW-DF2"], "note": "Each is that method's lowest state, while the real atom has 3 unpaired electrons (by ASE's table)."}, "notes_on_the_results": {"doubts": ["The search's lowest site opens no bond of the surface's caps. A separate start, with the atom inside one of the surface's bonds to H, ended with one N–H bond open, 1.32 eV lower in rev-vdW-DF2. So any barriers are those of a metastable adatom, and the barrier to that reaction wasn't calculated.", "For the saddle of the hop and clean slab, the program warned in r²SCAN+rVV10 that a lower magnetic order may exist.", "The clean slab is magnetic in r²SCAN+rVV10 (up to 0.32 μB on an atom), but not in rev-vdW-DF2 and RPBE. That magnetism may be an error of the functional, which its values then carry."]}, "run_times": ["r²SCAN+rVV10 relaxation of a clean slab (108 atoms): 7,607 s on 16 vCPUs (AMD EPYC).", "rev-vdW-DF2 relaxation of a clean slab, 2 runs (108 atoms): 105 to 492 s each on 16 vCPUs (AMD EPYC).", "search for sites and paths on the learned potential PET-OMat-S v1.0.0 (109 atoms): 404 s on 8 vCPUs (AMD EPYC).", "rev-vdW-DF2 single points that steer the search in the DFT code, 3 runs (109 atoms): 22 to 23 s each on one H100.", "search for sites and paths on the learned potential PET-OMat-S v1.0.0, corrected to the DFT points so far, 3 runs (109 atoms): 342 to 418 s each on 8 vCPUs (AMD EPYC, Intel Xeon).", "rev-vdW-DF2 points that settle a minimum, and its search for lower states, in the DFT code, 5 runs (109 atoms): 47 to 73 s each on one H100.", "rev-vdW-DF2 points that settle a saddle, and its search for lower states, in the DFT code (109 atoms): 72 s on one H100.", "search for sites between the caps, on the learned potential PET-OMat-S v1.0.0 (109 atoms): 57 s on 16 vCPUs (AMD EPYC).", "search for sites between the caps, on the learned potential PET-MAD-S v1.6.0 (109 atoms): 126 s on 16 vCPUs (AMD EPYC).", "rev-vdW-DF2 single point of a clean slab, with the search for lower states, in the DFT code (108 atoms): 520 s on 16 vCPUs (AMD EPYC).", "rev-vdW-DF2 states of a free atom in the DFT code (1 atoms): 82 s on 8 vCPUs (AMD EPYC).", "r²SCAN+rVV10 points that settle a minimum, and its search for lower states, in the DFT code, 2 runs (109 atoms): 157 to 190 s each on one H100.", "RPBE relaxation of a clean slab, 2 runs (108 atoms): 105 to 1,161 s each on 16 vCPUs (AMD EPYC).", "RPBE points that settle a minimum, and its search for lower states, in the DFT code, 2 runs (109 atoms): 59 to 79 s each on one H100.", "rev-vdW-DF2 single points for the adatom's vibrations in the DFT code, 2 runs (109 atoms): 56 to 63 s each on one H100.", "r²SCAN+rVV10 single point of a clean slab, with the search for lower states, in the DFT code (108 atoms): 3,255 s on 16 vCPUs (AMD EPYC).", "r²SCAN+rVV10 states of a free atom in the DFT code (1 atoms): 96 s on 8 vCPUs (AMD EPYC).", "r²SCAN+rVV10 points that settle a saddle, and its search for lower states, in the DFT code (109 atoms): 197 s on one H100.", "RPBE single point of a clean slab, with the search for lower states, in the DFT code (108 atoms): 1,010 s on 16 vCPUs (AMD EPYC).", "RPBE states of a free atom in the DFT code (1 atoms): 34 s on 8 vCPUs (AMD EPYC).", "RPBE points that settle a saddle, and its search for lower states, in the DFT code (109 atoms): 58 s on one H100."]}